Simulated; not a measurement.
{"formula": "Cs6AlS4", "space_group": "P6_3mc", "property": "Bader charges", "method": {"name": "r²SCAN+rVV10, with Bader's analysis of the density", "program": "our DFT code", "known_error": "In our tests on over 100 crystals, our DFT code's and VASP's mean charges of an element differed by 0.01 e in the median, and by about 0.3 e at most, in perchlorates, where our DFT code's match a calculation with all the electrons."}, "notes": ["Sites are numbered by element in the order of the structure's list, and are given only where an element's atoms differ by 0.05 e or more.", "A Bader charge is not an oxidation state: in a salt it's usually smaller, and in an alloy it also counts how the atoms share the space.", "Our own script averages the atoms' charges, and gives any maximum of the density on a bond between two like atoms of a non-metal or metalloid to those atoms.", "Electrons between the atoms, as in an electride, count as an atom's unless the density has a maximum there.", "The remaining notes are on the crystal's structure and ground state.", "r²SCAN+rVV10 can give a metal moments that are too large, or that the real one lacks, and can choose the wrong order."], "caution": "The crystal's structure or ground state is in some doubt; see the notes after the results.", "values": {"mean_charges_e": {"Cs": 0.7, "Al": 2.31, "S": -1.56}, "charges_of_unlike_sites_e": {"Cs1": 0.64, "Cs2": 0.76}, "mean_basin_volumes_Å3": {"Cs": 40.0, "Al": 5.4, "S": 37.2}, "electrons_outside_the_atoms_per_formula_unit": 0.3}, "structure": {"cell": {"a": 10.631, "c": 8.268}, "sites": [["Cs", "6c", 0.1354, 0.8646, 0], ["Cs", "6c", 0.4674, 0.5326, 0.3013], ["Al", "2b", "1/3", "2/3", 0.7018], ["S", "2b", "1/3", "2/3", 0.9803], ["S", "6c", 0.2154, 0.7846, 0.6131]], "relaxed_in": "r²SCAN+rVV10", "starting_structure": "a calculated one from the Alexandria database"}, "ground_state": {"method": "r²SCAN+rVV10", "program": "our DFT code", "energy_above_hull_meV_per_atom": 5, "magnetic_order": "ferromagnetic", "kind_of_order_is_decided_in_this_method": false}, "notes_on_the_results": {"notes": ["The density has maxima away from the nuclei, whose 0.30 electrons per formula unit belong to no atom.", "The basins leave out 3% of the cell, where the density is under 0.001 electrons per bohr³ or belongs to no atom.", "The remaining notes are on the crystal's structure and ground state.", "The magnetic order is undecided, since a rougher run with opposed spins, which are slight within the atomic spheres, ended near or below parallel spins and wasn't followed up.", "The ground state's bands, in r²SCAN+rVV10, touch or overlap only slightly, and that functional can close a real gap."]}, "run_times": {"this_property": ["Our DFT code, r²SCAN+rVV10 single point with Bader charges (22 atoms, 150 k-points, spin-polarised): 1.8 min on 16 vCPUs (Intel Xeon)."]}}